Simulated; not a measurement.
{"formula": "RhSbS", "space_group": "P2_13", "property": "vacancy", "of": {"defect": "Sb vacancy", "charge": 0}, "method": {"name": "r²SCAN supercell, relaxed in a fixed cell", "program": "our DFT code", "known_error": "In 25 pure metals the vacancy's energy was 0.3 eV from the measured one on average and up to 1.1 eV off, and five vacancies other than O's in compounds with a gap were 0.2 to 1.1 eV too low; no alloy or metallic compound was checked, and of magnetic compounds only two oxides, whose O vacancies were 0.3 and 0.9 eV too high."}, "notes": ["It is in a supercell of 72 atoms that repeats every 10.5 Å.", "In the compound the chemical potential of Sb is at most its element's, and wherever it is lower, the vacancy costs less by as much.", "Only the neutral defect was calculated, though in a crystal with a gap a charged one may cost less.", "The values leave out spin–orbit coupling."], "caution": "The crystal's structure or ground state is in some doubt; see the notes after the results.", "structure": {"cell": {"a": 6.07}, "sites": [["Rh", "4a", 0.261, 0.261, 0.261], ["Sb", "4a", 0.6296, 0.6296, 0.6296], ["S", "4a", 0.8674, 0.8674, 0.8674]], "relaxed_in": "r²SCAN", "starting_structure": "a calculated one from the Materials Project"}, "values": {"formation_energy_with_its_atom_put_in_its_element_eV": 3.99, "the_same_with_no_atom_moved_eV": 4.27, "element_as": "rhombohedral Sb (space group R-3m)", "change_of_net_moment_muB": 1.0}, "ground_state": {"method": "r²SCAN", "program": "our DFT code", "energy_above_hull_meV_per_atom": 0, "magnetic_order": "none"}, "notes_on_the_results": {"notes": ["Relaxing moves the nearest atoms: 1 S by 0.17 Å inwards; 3 Rh by 0.09 Å outwards.", "The crystal's gap in r²SCAN is 1.10 eV, and the vacancy leaves 1.0 electrons in it, about 0.4 eV above the valence band, and 4.0 empty states in it, about 0.7 eV above the valence band. Further empty levels lie down to about 0.1 eV under the conduction band.", "A learned potential (PET-OMat) gave DFT its first guess, and found no other low minimum by pushing the atoms around this vacancy.", "The remaining notes are on the crystal's structure and ground state.", "Only estimates put some other structures of this formula higher, so one may still be lower. They rest partly on a stored DFT result in VASP's r²SCAN+D3, shifted by a fit to the scale of our DFT code's r²SCAN, and partly on a structure that a learned potential relaxed, and DFT didn't.", "Without spin–orbit coupling, a narrow gap in r²SCAN of a compound of Sb, Te, Hg or Tl can be too wide as well as too narrow."]}, "run_times": {"this_property": ["The learned potential PET-OMat, relaxations of a supercell with a vacancy (71 atoms, 1 defect position): 43 s on 16 vCPUs (AMD EPYC).", "Our DFT code, r²SCAN relaxation in a fixed cell, 3 runs (4 k-points, 4 steps): from 21 s (72 atoms) to 53 s (71 atoms, spin-polarised) on 16 vCPUs (AMD EPYC), summing to 1.7 min.", "Our DFT code, r²SCAN single point, 4 runs (71 atoms, spin-polarised): from 33 s (4 k-points) to 2.0 min (16 k-points) on 16 vCPUs (AMD EPYC), summing to 3.8 min.", "Our DFT code, r²SCAN single point, 2 runs (12 atoms): 8 s (24 k-points) and 24 s (96 k-points) on 4 vCPUs (AMD EPYC).", "Together these used 1.7 vCPU-hours.", "Its runs, timed or not, include those on the perfect crystal, but not any shared ones behind its element's energy."]}}